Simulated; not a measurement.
{"series": "A molecule parts over two of the surface's atoms (the proton's relay: none; the surface: fluorinated bixbyite Y₂O₃(111), with 3.1 bridging F per nm²; the site: 1; the cation's halogens: F₂; the atoms to which its halves are drawn: Y and O)", "what_changes": "the etchant", "about": "These values are gathered from the members' own records, and the series may have further members that aren't given here. A pair of members is compared in the methods that have both. The methods disagree on it if two put it in opposite orders, each by more than any stated margin, and it's otherwise too close to tell if one is within that margin. Signs are counted likewise. A percentage is null where the mean size is within the margin. Agreement between methods doesn't show that they're right.", "quantities": [{"quantity": "the adsorption energy, in eV"}, {"quantity": "the reaction energy, in eV", "methods_and_checks": ["Plane-wave PAW DFT on slabs in VASP 6.6.1, with no zero-point terms. A learned potential proposed the structures, r²SCAN+rVV10 converged them, and any other method is a single point on those. This sort of step hasn't been checked against measurements. Where 17 saddles from the same search were set against experiments, mostly for small molecules on silicon and metals, r²SCAN+rVV10's energy from the gas was off by 0.38 eV on average (70% of their mean size), and too low in 16. These checks, and any counts of repeated searches, are from calculations in our DFT code, another code. The quickest 26 of 28 steps that were searched afresh in both codes had the same sort of outcome, though in one a search found only a part of the path. Their r²SCAN+rVV10 barriers and other energies differed by a mean 0.018 eV (under 2%), and by at most 0.05 eV but for two reaction energies (0.13 and 0.28 eV), whose searches probably found different products. The other 2 weren't compared. RPBE has no dispersion term, so can put a state that dispersion binds, as it does a large adsorbed molecule, far too high. The methods' agreement is therefore also counted without it."], "agreement": {"margin": 0.03, "all methods but RPBE": {"on_each_pair's_order": {"agree": 1, "disagree": 0}}, "all methods": {"on_each_pair's_order": {"agree": 1, "disagree": 0}}, "HSE06-D3(BJ) against r²SCAN+rVV10": {"on_each_pair's_order": {"agree": 1, "disagree": 0}, "mean_difference": 0.09, "mean_absolute_difference_as_percent_of_the_mean_size": 4.8}, "rev-vdW-DF2 against r²SCAN+rVV10": {"on_each_pair's_order": {"agree": 1, "disagree": 0}, "mean_difference": 0.24, "mean_absolute_difference_as_percent_of_the_mean_size": 12.8}, "RPBE against r²SCAN+rVV10": {"on_each_pair's_order": {"agree": 1, "disagree": 0}, "mean_difference": 0.735, "mean_absolute_difference_as_percent_of_the_mean_size": 39.2}}}]}